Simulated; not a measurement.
{"formula": "CaYPt4In2", "space_group": "P-6m2", "property": "Bader charges", "method": {"name": "r²SCAN, with Bader's analysis of the density", "program": "our DFT code", "known_error": "In our tests on over 100 crystals, our DFT code's and VASP's mean charges of an element differed by 0.01 e in the median, and by about 0.3 e at most, in perchlorates, where our DFT code's match a calculation with all the electrons."}, "notes": ["Sites are numbered by element in the order of the structure's list, and are given only where an element's atoms differ by 0.05 e or more.", "A Bader charge is not an oxidation state: in a salt it's usually smaller, and in an alloy it also counts how the atoms share the space.", "Our own script averages the atoms' charges, and gives any maximum of the density on a bond between two like atoms of a non-metal or metalloid to those atoms.", "Electrons between the atoms, as in an electride, count as an atom's unless the density has a maximum there.", "The values leave out spin–orbit coupling."], "values": {"mean_charges_e": {"Ca": 1.41, "Y": 1.84, "Pt": -1.14, "In": 0.65}, "charges_of_unlike_sites_e": {"Pt1": -1.16, "Pt2": -1.11}, "mean_basin_volumes_Å3": {"Ca": 12.6, "Y": 14.6, "Pt": 24.5, "In": 18.6}}, "structure": {"cell": {"a": 4.556, "c": 9.028}, "sites": [["Ca", "1a", 0, 0, 0], ["Y", "1d", "1/3", "2/3", 0.5], ["Pt", "2g", 0, 0, 0.3427], ["Pt", "2h", "1/3", "2/3", 0.1649], ["In", "2i", "2/3", "1/3", 0.2448]], "relaxed_in": "r²SCAN", "starting_structure": "a calculated one from the Open Quantum Materials Database"}, "ground_state": {"method": "r²SCAN", "program": "our DFT code", "energy_above_hull_meV_per_atom": 40, "magnetic_order": "none"}, "run_times": {"this_property": ["Our DFT code, r²SCAN single point with Bader charges (8 atoms, 726 k-points): 25 s on 4 vCPUs (AMD EPYC)."]}}